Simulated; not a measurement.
{"formula": "SnGe2S6", "space_group": "C2/c", "property": "relaxed structure and formation energy", "method": {"name": "r²SCAN+rVV10", "program": "dft"}, "notes": ["A learned potential took the relaxation's first steps, and DFT finished it. No distortion of lower symmetry was looked for, except any that an order of spins or orbitals brings, so the crystal may be unstable against one.", "The values with spin–orbit coupling rest on a further run, with no atom moved. All the others leave it out.", "The hull is built from a list of measured and predicted phases of these elements, in the same method. Most of those were relaxed by a learned potential and then loosely by DFT, which in a few left the potential's cell as it was.", "A label such as S1 counts that element's sites, in the structure's order.", "The formation energy is relative to grey Sn, diamond Ge and orthorhombic S₈.", "Our list of phases has no other structure of this formula, so none was compared.", "The gap in r²SCAN+rVV10 is typically 20 to 30% too narrow, by our tests."], "values": {"formation_energy_eV_per_atom": -0.374, "energy_above_hull_meV_per_atom": 66, "cohesive_energy_eV_per_atom": 3.71, "band_gap_eV": 2.13, "gap_is_direct": false, "least_direct_gap_eV": 2.22, "density_g_per_cm3": 3.46, "volume_Å3_per_atom": 24.35, "magnetic_order": "none", "formation_energy_with_spin_orbit_eV_per_atom": -0.372, "band_gap_with_spin_orbit_eV": 2.13, "least_direct_gap_with_spin_orbit_eV": 2.21, "dimensions_of_bonding": 3, "is_polar": false, "nearest_neighbours_Å": {"Ge–S": 2.21, "Sn–S": 2.41}, "neighbours": {"Sn": "4 S (2 at 2.41 and 2 at 2.44 Å) [SnS₄ tetrahedron, angles 99 to 129°]", "Ge": "4 S (2 at 2.21, 1 at 2.22 and 1 at 2.25 Å) [GeS₄ tetrahedron, angles 102 to 125°]", "S1": "1 Ge at 2.21 Å and 1 Sn at 2.44 Å (Ge–S–Sn 110°)", "S2": "1 Ge at 2.22 Å and 1 Sn at 2.41 Å (Ge–S–Sn 109°)", "S3": "2 Ge at 2.21 and 2.25 Å (108° apart)"}, "shortest_distances_of_other_pairs_Å": {"Ge–Ge": 3.61, "Sn–Ge": 3.78}, "lowest_mixture_of_other_formulas": [{"formula": "GeS2", "space_group": "I-42d", "share_of_atoms": 0.667, "formation_energy_eV_per_atom": -0.399, "structure_is_from": "the Materials Project"}, {"formula": "SnS2", "space_group": "P-3m1", "share_of_atoms": 0.333, "formation_energy_eV_per_atom": -0.521, "structure_is_from": "the Materials Project"}], "energy_above_that_mixture_meV_per_atom": 66}, "structure": {"cell": {"a": 12.856, "b": 12.765, "c": 5.925, "beta": 115.66}, "sites": [["Sn", "4e", 0, 0.1976, 0.25], ["Ge", "8f", 0.2077, 0.4192, 0.3246], ["S", "8f", 0.1086, 0.0833, 0.6035], ["S", "8f", 0.1258, 0.2783, 0.0956], ["S", "8f", 0.1459, 0.4288, 0.6191]], "relaxed_in": "r²SCAN+rVV10", "before_relaxation": {"source": "a calculated one from the Alexandria database", "space_group": "C2/c", "cell": {"a": 13.094, "b": 13.249, "c": 6.09, "beta": 115.7}, "sites": [["Sn", "4e", 0, 0.2057, 0.25], ["Ge", "8f", 0.2149, 0.4205, 0.3395], ["S", "8f", 0.1035, 0.0907, 0.5926], ["S", "8f", 0.1258, 0.2869, 0.106], ["S", "8f", 0.1579, 0.4311, 0.636]]}}, "notes_on_the_results": {"notes": ["Through its 4 S, Sn shares corners with 4 Ge. Through its 4 S, Ge shares corners with 2 Sn and 2 Ge (Ge–S–Ge 108°).", "No moments survive from a start with parallel spins.", "The band gap is indirect, from a point near k = (0.6, 0.02, −0.29) to Γ. The least direct gap lies at Γ. Here k is in the reciprocal axes of the conventional cell."], "on_the_method": {"known_error": "On compounds with a large volume per atom in our tests, it missed measured formation enthalpies by 0.06 eV per atom and volumes by 1.7% on average. Its competing phases and elements may have used any of our builds. Put on one zero, their energies agreed within 0.13 meV per atom in nine of ten, but about one magnetic run in fifty ended in another state."}}, "run_times": {"relaxation_and_ground_state": ["The learned potential PET-MAD, first guess at the structure, which DFT may not use (18 atoms): 12 s on 4 vCPUs (AMD EPYC).", "r²SCAN+rVV10 single point, 2 runs (18 atoms): 9 s (24 k-points, spin-polarised) and 10 s (90 k-points) on 16 vCPUs (AMD EPYC).", "r²SCAN+rVV10 single point (18 atoms, 18 k-points): 10 s on 4 vCPUs (AMD EPYC).", "r²SCAN+rVV10 relaxation (18 atoms, 24 k-points, 8 steps): 14 s on 16 vCPUs (AMD EPYC).", "r²SCAN+rVV10 single point with band energies, 3 runs (18 atoms, 24 k-points): from 7 s (bands at 31 k-points) to 13 s (bands at 65 k-points) on 16 vCPUs (AMD EPYC), summing to 28 s.", "r²SCAN+rVV10+SOC single point with band energies (18 atoms, 18 k-points, bands at 11 k-points): 13 s on 16 vCPUs (AMD EPYC).", "Together these used 21 vCPU-minutes."]}}